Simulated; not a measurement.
{"formula": "PaHBr2", "space_group": "P6_3/mmc", "property": "Bader charges", "method": {"name": "r²SCAN+rVV10, with Bader's analysis of the density", "program": "our DFT code", "known_error": "In our tests on over 100 crystals, our DFT code's and VASP's mean charges of an element differed by 0.01 e in the median, and by about 0.3 e at most, in perchlorates, where our DFT code's match a calculation with all the electrons."}, "notes": ["A Bader charge is not an oxidation state: in a salt it's usually smaller, and in an alloy it also counts how the atoms share the space.", "Our own script averages the atoms' charges, and gives any maximum of the density on a bond between two like atoms of a non-metal or metalloid to those atoms.", "Electrons between the atoms, as in an electride, count as an atom's unless the density has a maximum there.", "The values leave out spin–orbit coupling.", "The remaining notes are on the crystal's structure and ground state.", "Few compounds of Pa have been made, so a missing competing phase is likelier than usual.", "A partly filled 5f shell has several states in r²SCAN, and a calculation can end in one that is up to 0.1 eV per atom above the lowest, with another gap and another ranking of the magnetic orders. In our tests, r²SCAN's volumes for metals with moments on uranium, plutonium or americium ran from 6% too small to 15% too large.", "The ground state's moments on protactinium are the spins alone, without the orbital moments that spin–orbit coupling brings. The real moments on protactinium, and their order, may be quite different, and in many such metals they vanish.", "DFT can miss strong correlation in the 5f bands of protactinium, so the real states at the Fermi level may be quite different.", "Without a U, r²SCAN+rVV10 can turn an insulating oxide or halide with moments into a metal.", "r²SCAN+rVV10 can give a metal moments that are too large, or that the real one lacks, and can choose the wrong order."], "caution": "The crystal's structure or ground state is in some doubt; see the notes after the results.", "values": {"mean_charges_e": {"Pa": 1.92, "H": -0.62, "Br": -0.65}, "mean_basin_volumes_Å3": {"Pa": 20.4, "H": 6.7, "Br": 32.8}}, "structure": {"cell": {"a": 3.853, "c": 14.428}, "sites": [["Pa", "2b", 0, 0, 0.25], ["H", "2c", "1/3", "2/3", 0.25], ["Br", "4f", "1/3", "2/3", 0.6083]], "relaxed_in": "r²SCAN+rVV10", "starting_structure": "a calculated one from the Open Quantum Materials Database"}, "ground_state": {"method": "r²SCAN+rVV10", "program": "our DFT code", "energy_above_hull_meV_per_atom": 0, "magnetic_order": "ferromagnetic", "kind_of_order_is_decided_in_this_method": false}, "notes_on_the_results": {"notes": ["The remaining notes are on the crystal's structure and ground state.", "The magnetic order is undecided, since the lowest states are too close to rank with confidence."]}, "run_times": {"this_property": ["Our DFT code, r²SCAN+rVV10 single point with Bader charges (8 atoms, 676 k-points, spin-polarised): 32 s on 16 vCPUs (Intel Xeon)."]}}